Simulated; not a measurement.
{"property": "migration barrier of a dopant or an impurity", "host": "AlAs", "host_structure": "zinc-blende", "guest": "Br", "defect": "interstitial Br", "charge": 1, "unpaired_electrons": 0, "choice_of_charge": "A rough first look in r²SCAN tried the charges +1 and −1. This one was taken as the lowest of those over part of the gap. It needn't be the stable one at a given Fermi level.", "definition": "The highest point of the lowest path that was found on which the guest can travel without end in at least one direction, counted from the defect's lowest form (a form is a relaxed local minimum), at a fixed charge and spin. As for diffusion in equilibrium, the path needn't pass through that form, though a guest that starts there has to get out of it first. The guest may take a host atom's site while that atom stays beside it (within 3.3 Å for the lowest form, unless the path has a lower one, and about 4.7 Å on the way, or 0.3 Å more in the larger cell). It leaves out the energy to form the defect, and any trapping at others.", "method": "Plane-wave PAW DFT in our DFT code, on the host's r²SCAN lattice, with the supercell fixed and all atoms free. Forms were relaxed from many starts and joined by climbing-image elastic bands, in r²SCAN at 420 eV, in 64 sites with 2×2×2 k-points. The search then went on from its low forms and hops in 216 sites with one mean-value k-point. In all it took 54 relaxations and 35 bands in r²SCAN. r²SCAN's barrier is from single points on the deciding structures, at 520 eV with 2×2×2 k-points. HSE06's adds to each of those the change from r²SCAN to HSE06 in the 64-site cell, where both relaxed the forms and the bands. HSE06 had no search of its own. The barrier has no spin polarisation. Single points at 420 eV, with the searches' k-points, then tested the lowest form and the highest saddle against r²SCAN's triplet and, if that lay under 2.5 eV above, against a start with opposite spins. Warnings about magnetism can come from those. A charged cell has a uniform background, and no correction, which would nearly cancel in a barrier. There is no zero-point, thermal, spin–orbit or added dispersion term.", "known_errors": "Against measured barriers of interstitials, r²SCAN missed 13 in covalent semiconductors, mostly silicon, by 0.11 eV on average (at worst 0.75 too low); 5 of H, Li and He in TiO₂, SnO₂ and In₂O₃ by 0.42 eV on average (at worst 1.15 too low); and 10 loosely measured ones, most in nitrides, by 0.43 eV on average (at worst 1.15 too low). HSE06 did about as well. None was of a halogen or in HfO₂, ZrO₂ or Al₂O₃, and a measured barrier can include trapping or be along a harder direction. The search can miss a lower form or path. A second one, with other random starts and twice the effort, moved 3 of 97 barriers by over 0.1 eV. VASP, on the same structures, came within 0.02 eV of 18 r²SCAN barriers of closed-shell defects in hosts with a gap, on average, and 0.11 at worst.", "migration_barrier_eV": {"r2SCAN": 1.27, "HSE06": 1.28}, "r2SCAN_barrier_is_for_travel": "in all three dimensions", "directions": {"about": "These are r²SCAN's as relaxed, and those by extent count from form A. Directions and planes are in the conventional cell, and stand for their equivalents, which together may span more dimensions than one path does. All but the lowest had a lighter search, and so are upper bounds.", "r2SCAN_barriers_by_extent_of_travel_eV": {"in all three dimensions": 1.29}}, "path": {"about": "Structures and energies here are r²SCAN's as relaxed, before the final single points, and energies count from form A. A letter stands for all of a form's copies by symmetry, and a hop may be taken either way. Up to five of the lowest forms are listed, with those on the path. Other atoms than those named may lie well off their sites. A hop's end can differ from its form's energy, since with few k-points the copies do, and since nearly alike structures count as one form.", "forms": {"A": {"r2SCAN_energy_eV": 0.0, "is": "Br between the sites. Nearest to the guest are 1 Al at 2.35 Å, 1 As at 2.39 Å and 1 As at 2.91 Å."}}, "hops": [{"hop": 1, "between": ["A", "A"], "largest_moves": "As by 1.6 Å and Br by 1.4 Å", "r2SCAN_energies_along_it_eV": [0.08, 0.2, 0.69, 1.29, 0.66, 0.14, 0.0], "is_the_highest": true}, {"hop": 2, "between": ["A", "A"], "largest_moves": "Al by 1.4 Å and Br by 1.1 Å", "r2SCAN_energies_along_it_eV": [0.08, 0.53, 0.98, 0.48, 0.04]}, {"hop": 3, "between": ["A", "A"], "largest_moves": "Br by 1.5 Å", "r2SCAN_energies_along_it_eV": [0.08, 0.15, 0.26, 0.15, 0.08]}], "a_sequence_of_hops_that_repeats": [1, 2, 3], "at_the_highest_saddle": "Nearest to the guest are 1 As at 2.33 Å and 2 Al at 2.51 to 2.52 Å."}, "r2SCAN_as_relaxed_by_sites_in_the_supercell_eV": {"64": 1.29, "216": 1.29, "64, for the larger cell's form and saddle": 1.29}, "structures": {"about": "The cells are the host's r²SCAN ones. The atoms are those within 4.5 Å of the guest, in Å from it, as r²SCAN relaxed them. The saddle needn't lie beside the lowest form.", "space_group": "F-43m (216)", "conventional_cell_ang": [[5.678, 0.0, 0.0], [0.0, 5.678, 0.0], [0.0, 0.0, 5.678]], "supercell_ang": [[0.0, 0.0, 17.034], [17.034, 0.0, 0.0], [0.0, 17.034, 0.0]], "lowest_form": ["Br 0.00 0.00 0.00", "Al -0.88 0.88 -1.99", "As 1.66 -1.66 0.41", "As -2.05 2.06 -0.11", "Al -0.33 -2.68 1.56", "Al 2.68 0.33 1.55", "As -1.77 -1.05 2.76", "As 1.06 1.77 2.76", "Al -3.24 0.40 1.34", "Al -0.40 3.24 1.34", "As -1.91 -1.03 -3.02", "As 1.03 1.91 -3.02", "Al 2.61 -2.61 -1.61", "Al -0.37 0.37 4.20", "As -1.76 -3.85 -0.06", "As 3.86 1.77 -0.06", "Al -3.22 -2.43 -1.46", "Al 2.43 3.22 -1.46"], "highest_saddle": ["Br 0.00 0.00 0.00", "As -0.21 2.32 -0.21", "Al 1.55 -0.50 -1.90", "Al -1.92 -0.48 1.56", "As 2.79 -1.68 -0.18", "As -0.20 -1.67 2.81", "Al 1.24 -3.01 1.27", "As -0.21 -1.63 -3.12", "As -3.14 -1.62 -0.19", "Al 1.38 3.03 1.41", "Al -1.62 -2.99 -1.60", "Al -1.82 2.98 -1.79", "As 2.61 1.30 2.64", "As 2.64 1.35 -3.00", "As -3.03 1.35 2.67", "Al 4.08 -0.10 1.22", "Al 1.20 -0.10 4.11", "As -0.19 -4.38 -0.17", "As -3.05 1.29 -3.02"]}, "warnings_in_any_run_including_those_set_aside": {"cutoff_below_recommended": "The cutoff of 420 eV is below the recommended 500 eV.", "lost_moment": "An atom or the cell lost its initial magnetic moment.", "neb_end_point": "The last end point has a residual force of 0.0509 eV/Å, so the barrier from this end point is underestimated."}, "run_times": ["a first look at one charge, with several r²SCAN relaxations side by side, in our DFT code (65 atoms): 549 s on 16 vCPUs (AMD EPYC).", "a stretch of the search, which is many r²SCAN relaxations and elastic bands, in our DFT code, 4 runs (65 to 217 atoms): 525 to 6,720 s each on 16 vCPUs (AMD EPYC).", "r²SCAN single point, in our DFT code, 2 runs (65 atoms): 45 to 53 s each on 16 vCPUs (AMD EPYC).", "r²SCAN single point, at the higher cutoff and on the finer mesh, in our DFT code, 3 runs (217 atoms): 274 to 337 s each on 16 vCPUs (AMD EPYC).", "relaxations in r²SCAN and then in HSE06, in our DFT code (65 atoms): 148 s on 16 vCPUs (AMD EPYC).", "elastic bands in r²SCAN and then in HSE06, with their ends' relaxations, in our DFT code, 2 runs (65 atoms): 878 to 2,200 s each on 16 vCPUs (AMD EPYC).", "HSE06 single point, in our DFT code (65 atoms): 306 s on 16 vCPUs (AMD EPYC).", "r²SCAN single points that test a closed shell against spin-polarised states, in our DFT code (217 atoms): 684 s on 16 vCPUs (AMD EPYC).", "r²SCAN and HSE06 single points that test a closed shell against spin-polarised states, in our DFT code, 2 runs (65 atoms): 919 to 1,478 s each on 16 vCPUs (AMD EPYC)."]}